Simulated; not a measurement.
{"formula": "La2SnBi4", "space_group": "I4/mmm", "property": "electric field gradients and quadrupole couplings", "method": {"name": "r²SCAN+rVV10", "program": "dft", "known_error": "In our tests on 74 crystals, 83 quadrupole couplings of various elements lay typically 10% from the measured ones, and within 25% four times in five, though small ones can be far off."}, "notes": ["The gradients are for atoms at rest. Vzz is the tensor's principal value of largest size. A coupling is the size of eQVzz/h, for the isotope's tabulated quadrupole moment Q (Stone, IAEA, INDC(NDS)-0833, 2021, and for Bi arXiv:2503.19488). The gradients are calculated with harder PAW data than usual, which can change the gradients at elements other than Bi by about a tenth.", "Spin–orbit coupling is left out, which can move the gradients at and beside Sn and Bi. In our tests it moved some heavy elements' by next to nothing, and Bi's in Bi₂Se₃ by over half."], "caution": "Some of these results are doubtful; see the notes after them.", "structure": {"cell": {"a": 6.984, "c": 9.428}, "sites": [["La", "4c", 0, 0.5, 0], ["Sn", "2a", 0, 0, 0], ["Bi", "8f", 0.25, 0.25, 0.25]], "relaxed_in": "r²SCAN+rVV10", "starting_structure": "a calculated one from the Alexandria database"}, "values": {"sites": {"La": {"Vzz_1e21_V_per_m2": 4.44, "asymmetry": 0.45, "isotope": "139La", "quadrupole_coupling_size_MHz": 22.1, "highest_NQR_line_MHz": 4.64}, "Sn": {"Vzz_1e21_V_per_m2": 14.3, "asymmetry": 0.0}, "Bi": {"Vzz_1e21_V_per_m2": 82.6, "asymmetry": 0.67, "Vzz_axis": "at 30° to its shortest bond (to Sn)", "isotope": "209Bi", "quadrupole_coupling_size_MHz": 843, "highest_NQR_line_MHz": 135}}}, "ground_state": {"method": "r²SCAN+rVV10", "program": "dft", "energy_above_hull_meV_per_atom": 108, "magnetic_order": "none"}, "notes_on_the_results": {"notes": ["By Löwdin's projections, Bi's p orbital along the axis of Vzz holds 0.90 electrons, and the two across it 1.21 each on average. These counts move charge from anions to cations, so they compare only between sites with like neighbours, and to about 0.03 electron. In our tests such counts followed large changes of a gradient, but not always those of about 10%.", "At La and Sn, a coarser mesh of k-points may change the gradient by up to a quarter, or by 0.04 × 10²¹ V/m² where it is small."]}, "run_times": {"this_property": ["r²SCAN+rVV10 single point with electric field gradients, 2 runs (7 atoms, 800 eV cutoff): 25 s (10×10×10 k-mesh) and 43 s (12×12×12 k-mesh) on 16 vCPUs (AMD EPYC).", "r²SCAN+rVV10 single point (7 atoms, 384 k-points): 23 s on 4 vCPUs (AMD EPYC).", "Together these used 20 vCPU-minutes."]}}